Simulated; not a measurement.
{"formula": "CaFeOSe", "space_group": "Cmc2_1", "property": "lattice thermal conductivity", "of": {"temperature_K": 600}, "method": {"name": "the phonons' Boltzmann equation with three-phonon, four-phonon and isotope scattering but none by spins, and wave-like tunnelling between branches, on forces from r²SCAN", "program": "The DFT code, phono3py 4.13 and FourPhonon 1.3, with our own scripts for the force constants", "known_error": "In our tests near 300 K, some in PBEsol, crystals that were too anharmonic for this method or had imaginary modes came out at 0.3 to 4 times the measured value."}, "notes": ["The crystal is taken as perfectly ordered, and any mixing of its elements on one kind of site, as in a solid solution, would usually lower the conductivity, and greatly if their masses differ widely.", "The forces are those of the antiferromagnetic state that was calculated, at 0 K. Heat that the spins carry is left out, and so is their scattering of phonons. That scattering would lower the lattice's part, above all where the spins are disordered. In our test at 300 K, MnF₂, MnO and MnTe, and NiO and Fe₂O₃ with a U, came out at 0.7 to 1.4 times their measured conductivities, but Cr₂O₃ at 3.4 times.", "Wavevectors q are in the reciprocal axes of the conventional cell.", "The remaining notes are on the crystal's structure and ground state.", "r²SCAN can choose the wrong magnetic order, or give one to a crystal that really has none.", "r²SCAN puts the magnetic metals Cr, Fe and Co too low in energy beside many of their compounds, so this crystal's energy above the hull may be too high."], "caution": "Some of these results are doubtful; see the notes after them.", "values": {"conductivity_W_per_m_K": null}, "structure": {"cell": {"a": 3.907, "b": 13.053, "c": 5.897}, "sites": [["Ca", "4a", 0, 0.168, 0], ["Fe", "4a", 0, 0.4571, 0.1395], ["O", "4a", 0, 0.4253, 0.4539], ["Se", "4a", 0, 0.1532, 0.4969]], "relaxed_in": "r²SCAN", "starting_structure": "a calculated one from the Open Quantum Materials Database"}, "ground_state": {"method": "r²SCAN", "program": "dft", "energy_above_hull_meV_per_atom": 45, "magnetic_order": "antiferromagnetic"}, "notes_on_the_results": {"notes": ["The conductivity isn't settled, since in displacements as large as thermal motion's at 600 K the cubic forces are 30.6% of the harmonic ones, and we trust force constants of the lattice at rest only up to 30%. Its phonons' widths are on average 4.2% of their frequencies. The fitted force constants give no imaginary phonon.", "The solution itself came to 2.20 W/(m K), as a mean over directions. That and the figures below may be far off, and count as no values. In our tests, crystals that were too anharmonic mostly came out at 0.4 to 0.9 times their measured conductivities, but CuI at 4 times. The force constants were fitted to the forces in 178 randomly displaced supercells, with Born charges found by perturbation theory with PBEsol+U, on the crystal as relaxed in that, with a U of 3.5 eV on Fe.", "By direction, the solution came to 2.34 W/(m K) along a, 1.92 along b and 2.34 along c.", "The heat capacity is 2.13 MJ/(m³ K). In displacements as large as classical thermal motion's, the cubic forces are 31% of the harmonic ones. The strongest bonds set that figure, which says little of a loosely held atom. Over all the modes, most of which carry little heat, the phonons' widths are on average 4.2% of their frequencies. Four-phonon collisions make 17% of the scattering of those that carry the heat.", "Half of the heat is carried by phonons below 51 cm⁻¹, and nine tenths below 141, in a spectrum that reaches 611 and whose widest gap runs from 278 to 327. Half is carried by free paths of over 13 nm, in modes that hold 1.2% of the heat capacity. Half is carried by phonons that are faster than 2.3 km/s, and half by those that live longer than 5.1 ps. These medians follow whichever modes still carry the heat, so more scattering can raise them.", "By frequency, in steps of 25 cm⁻¹ from zero, the shares of the heat are 19, 30, 24, 9, 6, 3, 3, 1 and 1%, with 5% above 225. By branch, counted from the lowest at each wavevector, the first 6 carry 36, 22, 17, 6, 5 and 3%, and the other 18 together 12%.", "These are the 8 modes with the largest shares of the heat on this mesh of 1,350 wavevectors, each with its number of equivalent wavevectors, its frequency, speed and lifetime, and their joint share: branch 1 at q = (1/15, 1/5, 1/9), ×8, 23 cm⁻¹, 2.3 km/s, 39 ps, 2.5%; branch 2 at q = (0, 0, 1/9), ×2, 16 cm⁻¹, 2.5 km/s, 82 ps, 2.1%; branch 1 at q = (1/15, 1/5, 0), ×4, 17 cm⁻¹, 2.3 km/s, 63 ps, 2.1%; branch 1 at q = (0, 1/5, 0), ×2, 13 cm⁻¹, 2.5 km/s, 96 ps, 2.0%; branch 1 at q = (0, 0, 1/9), ×2, 14 cm⁻¹, 2.2 km/s, 85 ps, 1.9%; branch 1 at q = (1/15, 0, 0), ×2, 14 cm⁻¹, 2.5 km/s, 77 ps, 1.8%; branch 2 at q = (1/15, 1/5, 0), ×4, 19 cm⁻¹, 2.5 km/s, 49 ps, 1.8%; branch 3 at q = (1/15, 0, 0), ×2, 29 cm⁻¹, 5.0 km/s, 18 ps, 1.7%. The modes nearest Γ also stand for the longer waves that the mesh misses, so their shares, and those of the lowest frequencies, depend on the mesh. The four-phonon rates are sampled at random, so the lifetime and share of a mode that is scattered mostly that way can be far off.", "It would be 21% higher without four-phonon scattering, the same with one isotope of each element, and 1% lower by relaxation times, which treat every collision as resisting the flow. Tunnelling between modes gives 9% of it, or 0.20 W/(m K), which is left out of the shares of the heat above. Our own correction for the longest sound waves, which phono3py's mesh samples poorly, gives 10% of the conductivity. In grains of 100 nm, whose walls scatter every phonon, it is 1.76 W/(m K), or 80% as much. Of the heat in those grains, tunnelling aside, half is carried below 60 cm⁻¹ and nine tenths below 156, and the lowest three branches carry 68%. With the bulk crystal's tunnelling, the conductivity within such a grain is 1.86 W/(m K) along a, 1.52 along b and 1.90 along c. Tunnelling isn't calculated again for the mean values without four-phonon scattering, with one isotope of each element and in grains, but is held at 0.20 W/(m K).", "By the fitted force constants, the lowest optical mode at Γ is 59 cm⁻¹, moving the atoms mostly along b, with 49% of its kinetic energy on Se, 34% on Fe and 12% on Ca; and the lowest mode of the waves that double the cell, at q = (0, 0, 1/2), is 52 cm⁻¹, moving the atoms mostly along b, with 48% of its kinetic energy on Se, 32% on Fe and 15% on Ca.", "At 600 K its phonons are strongly damped. Heat then also shifts their frequencies, which is left out, and can change the value by a third or more.", "A separate calculation of its harmonic spectrum, by frozen waves, found no imaginary mode at its own wavevectors.", "The remaining notes are on the crystal's structure and ground state.", "Without a U, the gap in r²SCAN of a compound with moments on an open d shell can be several times too narrow."]}, "run_times": {"this_property": ["Drawing of randomly displaced supercells: 1 s on 4 vCPUs (AMD EPYC).", "r²SCAN single point, 158 runs (spin-polarised): from 14 s (24 atoms, 18 k-points) to 68 s (40 atoms, 12 k-points) on 16 vCPUs (AMD EPYC), summing to 78 min.", "r²SCAN single point, 24 runs (24 atoms, 12 k-points, spin-polarised): 27 to 48 s each on 4 vCPUs (AMD EPYC), summing to 15 min.", "PBEsol+U single point, 5 runs (8 atoms, spin-polarised): from 10 s (48 k-points, light settings) to 42 s (320 k-points) on 4 vCPUs (AMD EPYC), summing to 89 s.", "PBEsol+U search for the lowest filling of the orbitals, 2 runs (8 atoms, 36 k-points, spin-polarised, light settings): 10 to 29 s each on 4 vCPUs (AMD EPYC).", "PBEsol+U relaxation (8 atoms, 72 k-points, spin-polarised, 5 steps): 25 s on 4 vCPUs (AMD EPYC).", "PBEsol+U single point with band energies (8 atoms, 320 k-points, bands at 112 k-points, spin-polarised): 23 s on 16 vCPUs (AMD EPYC).", "PBEsol+U single point with band energies (8 atoms, 320 k-points, bands at 5 k-points, spin-polarised): 35 s on 4 vCPUs (AMD EPYC).", "PBEsol+U DFPT permittivity and Born charges with their ground state (8 atoms, 120 k-points, 480-point k-mesh for the field's response in a reduced basis, 672-point k-mesh for the sum of the electric susceptibility, spin-polarised): 3.9 min on 16 vCPUs (AMD EPYC).", "phono3py and FourPhonon, phonon Boltzmann transport with three-phonon scattering and randomly sampled four-phonon processes, after a fit of force constants to given forces (8 atoms, 1,350 three-phonon q-points): 4.2 min on 16 vCPUs (Intel Xeon).", "Together these used 24 vCPU-hours."]}}